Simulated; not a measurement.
{"formula": "FeV2O4", "space_group": "C2/c", "property": "relaxed structure and ground state", "method": {"name": "r²SCANh", "program": "dft", "in_general": "The crystal is relaxed with density functional theory in a plane-wave PAW code, using r²SCANh, a hybrid of r²SCAN with a tenth of exact exchange, with spin. DFT starts from a learned potential's guess (PET-MAD or PET-OMat) where that lies near the starting structure, and from the starting structure too where the guess goes far. A few collinear magnetic orders are tried wherever a moment survives, and the relaxation keeps the starting symmetry unless such an order lowers it. All this is at 0 K, for perfectly ordered crystals, without zero-point energy, spin–orbit coupling, a Hubbard U or long-range dispersion forces. Here r²SCAN relaxes each crystal first and searches its magnetic orders. r²SCANh then relaxes it again on a coarser k-mesh, and its energy is corrected to the usual mesh by the change that r²SCAN shows between the two. That leaves an error of about 2 meV per atom in an insulator, and up to 20 in a metal. Where both functionals give a crystal no moments and a gap of over 0.15 eV, and r²SCAN shows that the coarser mesh displaces its structure, that is corrected in the same way."}, "caution": "Some of these results are doubtful; see the notes after them.", "values": {"volume_Å3_per_atom": 10.67, "density_g_per_cm3": 4.93, "formation_energy_eV_per_atom": -2.483, "band_gap_eV": 1.17, "least_direct_gap_eV": 1.25, "magnetic_order": "ferrimagnetic", "net_spin_moment_μB_per_formula_unit": 0.0, "largest_atomic_spin_moment_μB": 3.3}, "structure": {"cell": {"a": 8.504, "b": 8.134, "c": 6.057, "beta": 134.49}, "sites": [["Fe", "4e", 0, 0.3767, 0.25], ["V", "4a", 0, 0, 0], ["V", "4c", 0.25, 0.25, 0], ["O", "8f", 0.0108, 0.245, 0.5386], ["O", "8f", 0.2217, 0.005, 0.9754]], "relaxed_in": "r²SCANh", "starting_structure": "a measured one from the Crystallography Open Database", "before_relaxation": {"space_group": "Fd-3m", "origin_choice": 2, "cell": {"a": 8.453}, "sites": [["Fe", "8a", 0.125, 0.125, 0.125], ["V", "16d", 0.5, 0.5, 0.5], ["O", "32e", 0.261, 0.261, 0.261]]}}, "measured": ["Measured at an unlisted temperature, in space group Fd-3m: a = 8.453 Å (Reuter et al., Zeitschrift für anorganische und allgemeine Chemie, 1969; COD 9012329). The relaxed volume is 1.0% smaller. The relaxed crystal is less symmetric than the measured one: its cell's shape differs by strains of up to 3.5%, and its atoms are displaced by up to 0.09 Å."], "notes_on_the_results": {"notes": ["Relaxed FeV₂O₄: space group C2/c, which is within 0.1 Å of space group I4_1/amd, 14 atoms in the primitive cell, 10.67 Å³ per atom, 4.93 g/cm³", "The crystal began in space group Fd-3m with 14 atoms in the primitive cell, and lost some of that symmetry.", "Neighbours: Fe has 4 O (2 at 1.99 and 2 at 2.00 Å) [FeO₄ tetrahedron, angles 105 to 117°]. V1 has 6 O (2 at 1.99, 2 at 2.00 and 2 at 2.06 Å) [VO₆ octahedron, angles 83 to 97°]. V2 has 6 O (4 at 2.00 and 2 at 2.06 Å) [VO₆ octahedron, angles 83 to 97°]. O1 has 3 V (2 at 2.00 and 1 at 2.06 Å) and 1 Fe at 2.00 Å. O2 has 1 Fe at 1.99 Å and 3 V (1 at 1.99, 1 at 2.00 and 1 at 2.06 Å). The shortest V–V distance is 2.94 Å, Fe–V 3.39 Å and Fe–Fe 3.63 Å.", "Formation energy: −2.483 eV per atom, from ferromagnetic bcc Fe (space group Im-3m), bcc V (space group Im-3m, ferromagnetic in the lowest state that our search found in r²SCANh, unlike the real metal) and O₂ molecules.", "Magnetism: undecided, since the states that were compared may fill their orbitals differently. The results here are for the one that ends lowest, which is ferrimagnetic, with no net moment. That doubt is from r²SCAN's search. Spins are parallel out to 3.03 Å, and opposed in all of the Fe–V2 pairs at 3.39 Å and in all of the Fe–V1 pairs at 3.42 Å. The moments within atomic spheres, whose radii are about 0.4 of each atom's shortest bond and so grow with it, are Fe 3.30, V2 −1.52, V1 −1.53, O2 0.03, O1 0.04 μB. r²SCAN searched the magnetic orders from 20 collinear starts. r²SCANh ran three states with opposed spins, and at least the lowest was then relaxed in it, as were parallel spins. In r²SCANh it lies 51 meV per Fe or V atom below them. This order was started from the structure to which parallel spins had relaxed.", "r²SCANh began from r²SCAN's result, and ran on a coarser k-mesh. r²SCAN makes this crystal a metal, unlike r²SCANh, so it can't correct the energy for that mesh, which may leave it off by a few meV per atom.", "r²SCAN had relaxed the crystal to 10.49 Å³ per atom.", "Band gap (r²SCANh): 1.17 eV, indirect, from a point near k = (1, 0, −0.41) to a point near k = (0, 0.8, 0). Both edges belong to the spin of the negative moments. The least direct gap within one spin is 1.25 eV, at a point near k = (0.8, 0, −0.6). Here k is in the reciprocal axes of the conventional cell. On this structure r²SCAN has no gap."]}, "run_times": {"this_calculation": ["r²SCAN single point, 13 runs (spin-polarised): from 13 s (14 atoms, 128 k-points, light settings) to 91 s (28 atoms, 64 k-points, light settings) on 4 vCPUs, summing to 7.8 min.", "r²SCAN relaxation (14 atoms, 6×6×6 k-mesh, spin-polarised, 6 steps): 25 s on 16 vCPUs (AMD EPYC).", "r²SCAN single point, 20 runs (14 atoms): from 6 s (5×5×5 k-mesh, light settings) to 1.8 min (600 k-points, spin-polarised) on 4 vCPUs, summing to 8.3 min.", "r²SCAN single point, 5 runs (spin-polarised): from 11 s (14 atoms, 294 k-points) to 29 s (14 atoms, 576 k-points) on 16 vCPUs, summing to 78 s.", "r²SCAN relaxation, 5 runs (14 atoms, spin-polarised): from 8 s (7×7×7 k-mesh, 5 steps) to 28 s (245 k-points, 9 steps) on 16 vCPUs, summing to 91 s.", "r²SCANh single point, 4 runs (14 atoms, spin-polarised): from 48 s to 2.8 min (both of those: 4×4×4 k-mesh) on 16 vCPUs, summing to 8.2 min.", "PBEsol+U single point, 3 runs (14 atoms, 16 k-points, spin-polarised): 7 to 20 s each on 4 vCPUs, summing to 35 s.", "PBEsol+U search for the lowest filling of the orbitals, 2 runs (14 atoms, 16 k-points, spin-polarised, light settings): 50 s to 3.0 min each on 4 vCPUs (Intel Xeon).", "r²SCANh single point, 3 runs (14 atoms, 4×4×4 k-mesh, spin-polarised): 1.8 to 4.7 min each on 16 vCPUs, summing to 8.7 min.", "PBEsol+U single point (14 atoms, 16 k-points, spin-polarised): 26 s on 4 vCPUs (Intel Xeon).", "r²SCANh relaxation, 2 runs (14 atoms, 4×4×4 k-mesh, spin-polarised, 6 steps): 85 s to 4.4 min each on 16 vCPUs.", "r²SCANh relaxation (14 atoms, 4×4×4 k-mesh, spin-polarised, 9 steps): 21 min on 16 vCPUs (AMD EPYC).", "r²SCAN single point with band energies (14 atoms, 600 k-points, bands at 400 k-points, spin-polarised): 96 s on 16 vCPUs (Intel Xeon).", "r²SCAN single point with band energies (14 atoms, 600 k-points, bands at 5 k-points, spin-polarised): 2.8 min on 4 vCPUs (Intel Xeon).", "r²SCANh single point with band energies (14 atoms, 5×5×5 k-mesh, bands at 9 k-points, spin-polarised): 2.4 min on 16 vCPUs (Intel Xeon).", "Together these used 15 vCPU-hours."]}}